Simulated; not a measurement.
{"material": "Ir(001) on In₂O₃(110) (bixbyite structure)", "family": "metal films on oxides and halides", "design": {"metal": "Ir(001)", "substrate": "In2O3(110)"}, "interface": "Ir(001) on In₂O₃(110) (bixbyite structure)", "metal_structure": "fcc", "model": "A clean film on a clean face, at 0 K. It is strained to a common cell with at least six of its atoms to a layer, and never to a smaller one or a multiple of that, even where the two lattices match, so it usually meets the face at many different sites. The work of adhesion is the work to part them, or twice the metal's surface energy if that is less. The contact angle follows from it by the Young–Dupré equation.", "method": "r²SCAN+rVV10 with PAW at 450 eV, in the DFT code. The learned potential PET-MAD searched for the face's reconstruction and the film's placing, and DFT relaxed the lowest that it found, with the ceramic's lower half held and the film's outer layers rigid. There is no dipole correction. Each material's crystal and surface energy, and an insulator's band edges, were calculated once beforehand, and aren't among this design's timed runs.", "check_against_measurements": {"summary": "The work of adhesion was compared with published wetting, mostly read at second hand (Harding 1970, Ogino 1973, Li 1992, Gladkikh 2015, and others). Nearly all is of liquid drops, whose works were divided by 0.78, the median ratio of the liquids' measured tensions to the calculated surface energies. On 46 pairs, changes were 0.73 J/m² off, against 0.84 for predicting none, but changes of substrate alone were no better than predicting none, and Fe, Co and Ni on silica came out about 1 J/m² too low. So the least change is supported only for a change of metal. A single contact angle, fitted to all pairs, does better, at 0.60. Pairs that reacted in the laboratory were left out, though some are allowed here, such as Ti on MgO. The angle was not scored, and the height and the barrier are unchecked. Three pairs that were found later, on Y₂O₃ and BaTiO₃, were missed by 0.4 to 0.6 J/m², and leave those figures nearly as they are. Only 16 of the listed crystals were compared, so the rest are unchecked, as are films of Sb, Bi and compounds.", "properties": {"work of adhesion": {"bar": "missed, with an error in a change of 0.73 J/m² where at most 0.45 was allowed, and 73% of signs right where 80% were needed", "least_change_taken_as_resolved": "0.8 J/m²"}}, "failed": {"a work of adhesion's change between two substrates": "an error in a change of 0.68 J/m², against a bar of 0.45 and 0.60 for predicting no change"}}, "warnings": ["A barrier below about 1 eV may be no barrier at all, since r²SCAN's Fermi level stops near its own conduction edge, which lies up to 0.8 eV below HSE06's."], "caution": "Some of these results are doubtful; see the notes after them.", "work_of_adhesion_J_per_m2": 2.25, "work_to_part_J_per_m2": 2.25, "work_to_part_before_sides_relax_J_per_m2": 3.83, "work_to_part_by_PET_MAD_J_per_m2": 1.48, "given_back_as_sides_relax_J_per_m2": {"film": 0.17, "ceramic": 1.41}, "contact_angle_degrees": 112, "metal_surface_energy_J_per_m2": 3.55, "ceramic_surface_energy_mean_of_both_faces_J_per_m2": 1.53, "first_layer_above_highest_ceramic_atom_angstrom": 1.53, "first_layer_to_nearest_ceramic_atom": {"Ir–O": {"least_angstrom": 2.01, "mean_angstrom": 2.44, "film_atoms": 19, "film_atoms_near_the_least": 14, "near_means_within_angstrom": 0.35}, "Ir–In": {"least_angstrom": 2.48, "mean_angstrom": 2.82, "film_atoms": 19, "film_atoms_near_the_least": 12, "near_means_within_angstrom": 0.35}}, "in_the_top_angstrom_of_a_cell_of_the_bare_face": "6 O and 4 In", "area_angstrom2": 145.1, "film_principal_strains": [0.029, 0.0095], "angle_as_laid_between_film_shortest_in_plane_bond_and_face_shortest_repeat_degrees": 18.4, "k_mesh": [3, 2, 1], "electron_barrier_with_HSE06_edges_eV": -0.09, "ceramic_HSE06_gap_on_its_mesh_eV": 2.65, "barrier_range_over_the_middle_atoms_eV": 0.55, "barrier_definition": "The bulk's HSE06 conduction edge, lined up on the electrostatic potential at the slab's middle atoms, less the slab's r²SCAN+rVV10 Fermi level. The range is the span of those atoms' line-ups. That span is between single sites of a thin, relaxed slab, and isn't the mean's error. In 173 test designs the innermost atoms alone moved the mean by at most about 0.25 eV.", "bulk_HSE06_and_r2SCAN_edges_seconds_on_16_CPUs": 905, "structure_relaxed_by_PET_MAD": {"cell_angstrom": [[8.772, 0.0, 0.0], [2.924, 16.54, 0.0], [0.0, 0.0, 31.672]], "elements": ["O", "O", "O", "O", "In", "In", "O", "O", "In", "In", "In", "In", "O", "O", "In", "In", "O", "O", "O", "O", "In", "In", "O", "O", "O", "O", "O", "O", "In", "In", "In", "In", "O", "O", "O", "O", "O", "O", "In", "In", "O", "O", "O", "O", "In", "In", "O", "O", "In", "In", "In", "In", "O", "O", "In", "In", "O", "O", "O", "O", "In", "In", "O", "O", "O", "O", "O", "O", "In", "In", "In", "In", "O", "O", "O", "O", "O", "O", "In", "In", "O", "O", "O", "O", "In", "In", "O", "O", "In", "In", "In", "In", "O", "O", "In", "In", "O", "O", "O", "O", "In", "In", "O", "O", "O", "O", "O", "O", "In", "In", "In", "In", "O", "O", "O", "O", "O", "O", "In", "In", "O", "O", "O", "O", "In", "In", "O", "O", "In", "In", "In", "In", "O", "O", "In", "In", "O", "O", "O", "O", "In", "In", "O", "O", "O", "O", "O", "O", "In", "In", "In", "In", "O", "O", "O", "O", "O", "O", "In", "In", "Ir", "Ir", "Ir", "Ir", "Ir", "Ir", "Ir", "Ir", "Ir", "Ir", "Ir", "Ir", "Ir", "Ir", "Ir", "Ir", "Ir", "Ir", "Ir", "Ir", "Ir", "Ir", "Ir", "Ir", "Ir", "Ir", "Ir", "Ir", "Ir", "Ir", "Ir", "Ir", "Ir", "Ir", "Ir", "Ir", "Ir", "Ir", "Ir", "Ir", "Ir", "Ir", "Ir", "Ir", "Ir", "Ir", "Ir", "Ir", "Ir", "Ir", "Ir", "Ir", "Ir", "Ir", "Ir", "Ir", "Ir", "Ir", "Ir", "Ir", "Ir", "Ir", "Ir", "Ir", "Ir", "Ir", "Ir", "Ir", "Ir", "Ir", "Ir", "Ir", "Ir", "Ir", "Ir", "Ir"], "positions_angstrom": [[6.474, 0.1, 5.5], [3.55, 8.37, 5.5], [3.742, 2.054, 5.558], [9.59, 10.324, 5.558], [1.669, 1.827, 5.794], [7.517, 10.097, 5.794], [6.102, 5.756, 5.714], [3.178, 14.026, 5.714], [7.3, 16.518, 5.914], [10.224, 8.248, 5.914], [7.316, 4.133, 5.922], [4.392, 12.403, 5.922], [8.435, 2.392, 5.707], [5.511, 10.662, 5.707], [4.131, 6.4, 6.093], [9.979, 14.67, 6.093], [2.006, 6.178, 6.046], [7.853, 14.448, 6.046], [8.055, 8.102, 6.023], [5.131, 16.372, 6.023], [7.132, 1.166, 7.237], [4.208, 9.436, 7.237], [8.353, 5.175, 7.426], [5.429, 13.445, 7.426], [1.941, 2.932, 7.524], [7.789, 11.202, 7.524], [6.291, 3.176, 7.482], [3.367, 11.446, 7.482], [4.176, 2.817, 7.577], [10.024, 11.087, 7.577], [7.106, 6.943, 7.495], [4.182, 15.213, 7.495], [3.883, 4.915, 7.729], [9.731, 13.185, 7.729], [5.008, 0.78, 7.808], [2.084, 9.05, 7.808], [5.048, 7.526, 7.733], [10.895, 15.795, 7.733], [1.675, 5.075, 7.827], [7.523, 13.345, 7.827], [4.986, 16.536, 9.02], [7.91, 8.266, 9.02], [8.08, 1.842, 9.082], [5.156, 10.112, 9.082], [7.514, 3.982, 9.168], [4.59, 12.252, 9.168], [2.256, 6.555, 9.336], [8.103, 14.825, 9.336], [1.457, 2.078, 9.428], [7.304, 10.348, 9.428], [4.402, 6.202, 9.388], [10.25, 14.472, 9.388], [6.542, 5.849, 9.417], [3.618, 14.119, 9.417], [4.179, 0.147, 9.639], [10.027, 8.417, 9.639], [3.604, 2.296, 9.661], [9.452, 10.566, 9.661], [0.834, 4.162, 9.713], [6.682, 12.432, 9.713], [7.118, 7.364, 10.9], [4.194, 15.634, 10.9], [3.786, 4.893, 11.02], [9.634, 13.163, 11.02], [6.711, 3.374, 11.035], [3.787, 11.644, 11.035], [4.91, 7.481, 11.066], [10.757, 15.751, 11.066], [7.508, 1.314, 11.177], [4.584, 9.584, 11.177], [1.66, 5.449, 11.177], [7.508, 13.719, 11.177], [5.421, 0.905, 11.279], [2.497, 9.175, 11.279], [0.954, 1.244, 11.336], [6.802, 9.514, 11.336], [9.199, 7.261, 11.34], [6.275, 15.531, 11.34], [4.584, 2.961, 11.419], [10.432, 11.231, 11.419], [9.492, 4.239, 12.677], [6.564, 12.51, 12.686], [6.823, 6.216, 12.705], [3.88, 14.524, 12.688], [4.589, 6.061, 12.709], [10.426, 14.34, 12.701], [3.376, 1.913, 12.956], [9.193, 10.183, 12.953], [7.335, 4.116, 12.974], [4.391, 12.42, 12.928], [4.412, -0.014, 12.968], [1.464, 8.273, 12.949], [2.505, 6.37, 13.054], [8.337, 14.609, 13.076], [1.287, 2.197, 13.212], [7.111, 10.478, 13.224], [7.84, 2.026, 13.251], [4.909, 10.298, 13.243], [5.18, 4.035, 13.364], [2.226, 12.3, 13.34], [1.289, 5.309, 14.522], [7.085, 13.565, 14.585], [5.454, 1.002, 14.644], [2.497, 9.289, 14.6], [4.913, 6.978, 14.625], [10.76, 15.29, 14.576], [9.22, 7.332, 14.688], [6.32, 15.616, 14.711], [7.134, 6.923, 14.71], [4.208, 15.266, 14.716], [4.228, 2.821, 14.784], [10.03, 11.108, 14.778], [0.976, 0.847, 14.931], [6.789, 9.047, 14.939], [7.954, 4.802, 14.966], [4.916, 13.166, 14.835], [2.12, 3.432, 14.98], [7.895, 11.649, 15.026], [7.542, 0.869, 14.996], [4.586, 9.134, 14.958], [5.02, 4.017, 16.539], [10.912, 12.294, 16.447], [2.339, 6.023, 16.348], [8.249, 14.23, 16.37], [1.678, 8.142, 16.28], [7.565, 16.347, 16.334], [8.091, 2.307, 16.662], [5.109, 10.702, 16.573], [4.475, 6.172, 16.604], [10.298, 14.416, 16.526], [1.473, 2.223, 16.61], [7.291, 10.304, 16.636], [3.556, 1.647, 16.511], [9.418, 9.949, 16.572], [7.157, 4.174, 16.869], [4.256, 12.659, 16.764], [6.596, 6.322, 16.723], [3.515, 14.88, 16.792], [3.783, 8.24, 16.82], [6.749, -0.063, 16.863], [4.225, 2.722, 18.155], [10.083, 11.234, 18.178], [1.177, 1.008, 18.37], [6.666, 8.948, 18.275], [9.552, 7.616, 18.239], [6.911, 16.308, 18.429], [2.311, 3.631, 18.242], [7.89, 11.543, 18.328], [1.764, 5.682, 18.352], [7.486, 13.66, 18.321], [7.749, 0.932, 18.362], [4.564, 9.526, 18.24], [8.493, 4.999, 18.352], [5.811, 13.916, 17.276], [4.634, 6.285, 18.92], [10.045, 13.46, 18.875], [6.462, 3.053, 18.927], [3.975, 12.379, 18.965], [7.511, 6.989, 18.434], [4.84, 15.472, 18.351], [16.776, 19.878, 20.512], [15.876, 17.19, 20.33], [14.91, 14.597, 20.633], [14.007, 12.012, 20.492], [13.034, 9.403, 20.704], [12.101, 6.788, 20.386], [14.127, 20.634, 20.454], [13.202, 18.059, 20.447], [12.302, 15.497, 20.655], [11.389, 12.93, 20.377], [10.477, 10.269, 20.567], [9.58, 7.745, 20.424], [11.493, 21.556, 20.476], [10.617, 19.01, 20.534], [9.719, 16.368, 20.604], [17.58, 13.798, 20.535], [16.592, 11.173, 20.442], [15.652, 8.632, 20.462], [17.652, 22.487, 20.45], [18.52, 20.81, 22.38], [17.558, 18.074, 22.367], [16.705, 15.467, 22.371], [15.789, 12.847, 22.348], [14.86, 10.338, 22.362], [13.943, 7.667, 22.402], [15.866, 21.52, 22.354], [15.006, 18.893, 22.275], [14.091, 16.394, 22.38], [13.127, 13.744, 22.394], [12.19, 11.188, 22.389], [11.268, 8.437, 22.359], [13.303, 22.433, 22.293], [12.36, 19.828, 22.338], [11.433, 17.29, 22.379], [10.552, 14.607, 22.41], [9.626, 11.998, 22.369], [8.661, 9.401, 22.322], [7.733, 6.821, 22.28], [16.763, 19.851, 24.255], [15.839, 17.24, 24.255], [14.916, 14.628, 24.255], [13.993, 12.017, 24.255], [13.069, 9.405, 24.255], [12.146, 6.794, 24.255], [14.147, 20.722, 24.255], [13.223, 18.11, 24.255], [12.3, 15.499, 24.255], [11.377, 12.887, 24.255], [10.453, 10.276, 24.255], [9.53, 7.664, 24.255], [11.53, 21.592, 24.255], [10.607, 18.981, 24.255], [9.684, 16.369, 24.255], [17.532, 13.758, 24.255], [16.609, 11.146, 24.255], [15.686, 8.534, 24.255], [17.686, 22.463, 24.255], [18.532, 20.722, 26.172], [17.609, 18.11, 26.172], [16.686, 15.499, 26.172], [15.762, 12.887, 26.172], [14.839, 10.276, 26.172], [13.916, 7.664, 26.172], [15.916, 21.592, 26.172], [14.993, 18.981, 26.172], [14.07, 16.369, 26.172], [13.146, 13.758, 26.172], [12.223, 11.146, 26.172], [11.3, 8.534, 26.172], [13.3, 22.463, 26.172], [12.377, 19.851, 26.172], [11.454, 17.24, 26.172], [10.53, 14.628, 26.172], [9.607, 12.017, 26.172], [8.684, 9.405, 26.172], [7.76, 6.794, 26.172]]}, "structure_relaxed_by_DFT": {"cell_angstrom": [[8.772, 0.0, 0.0], [2.924, 16.54, 0.0], [0.0, 0.0, 31.672]], "elements": ["O", "O", "O", "O", "In", "In", "O", "O", "In", "In", "In", "In", "O", "O", "In", "In", "O", "O", "O", "O", "In", "In", "O", "O", "O", "O", "O", "O", "In", "In", "In", "In", "O", "O", "O", "O", "O", "O", "In", "In", "O", "O", "O", "O", "In", "In", "O", "O", "In", "In", "In", "In", "O", "O", "In", "In", "O", "O", "O", "O", "In", "In", "O", "O", "O", "O", "O", "O", "In", "In", "In", "In", "O", "O", "O", "O", "O", "O", "In", "In", "O", "O", "O", "O", "In", "In", "O", "O", "In", "In", "In", "In", "O", "O", "In", "In", "O", "O", "O", "O", "In", "In", "O", "O", "O", "O", "O", "O", "In", "In", "In", "In", "O", "O", "O", "O", "O", "O", "In", "In", "O", "O", "O", "O", "In", "In", "O", "O", "In", "In", "In", "In", "O", "O", "In", "In", "O", "O", "O", "O", "In", "In", "O", "O", "O", "O", "O", "O", "In", "In", "In", "In", "O", "O", "O", "O", "O", "O", "In", "In", "Ir", "Ir", "Ir", "Ir", "Ir", "Ir", "Ir", "Ir", "Ir", "Ir", "Ir", "Ir", "Ir", "Ir", "Ir", "Ir", "Ir", "Ir", "Ir", "Ir", "Ir", "Ir", "Ir", "Ir", "Ir", "Ir", "Ir", "Ir", "Ir", "Ir", "Ir", "Ir", "Ir", "Ir", "Ir", "Ir", "Ir", "Ir", "Ir", "Ir", "Ir", "Ir", "Ir", "Ir", "Ir", "Ir", "Ir", "Ir", "Ir", "Ir", "Ir", "Ir", "Ir", "Ir", "Ir", "Ir", "Ir", "Ir", "Ir", "Ir", "Ir", "Ir", "Ir", "Ir", "Ir", "Ir", "Ir", "Ir", "Ir", "Ir", "Ir", "Ir", "Ir", "Ir", "Ir", "Ir"], "positions_angstrom": [[6.474, 0.1, 5.5], [3.55, 8.37, 5.5], [3.742, 2.054, 5.558], [9.59, 10.324, 5.558], [1.669, 1.827, 5.794], [7.517, 10.097, 5.794], [6.102, 5.756, 5.714], [3.178, 14.026, 5.714], [7.3, 16.518, 5.914], [10.224, 8.248, 5.914], [7.316, 4.133, 5.922], [4.392, 12.403, 5.922], [8.435, 2.392, 5.707], [5.511, 10.662, 5.707], [4.131, 6.4, 6.093], [9.979, 14.67, 6.093], [2.006, 6.178, 6.046], [7.853, 14.448, 6.046], [8.055, 8.102, 6.023], [5.131, 16.372, 6.023], [7.132, 1.166, 7.237], [4.208, 9.436, 7.237], [8.353, 5.175, 7.426], [5.429, 13.445, 7.426], [1.941, 2.932, 7.524], [7.789, 11.202, 7.524], [6.291, 3.176, 7.482], [3.367, 11.446, 7.482], [4.176, 2.817, 7.577], [10.024, 11.087, 7.577], [7.106, 6.943, 7.495], [4.182, 15.213, 7.495], [3.883, 4.915, 7.729], [9.731, 13.185, 7.729], [5.008, 0.78, 7.808], [2.084, 9.05, 7.808], [5.048, 7.526, 7.733], [10.895, 15.795, 7.733], [1.675, 5.075, 7.827], [7.523, 13.345, 7.827], [4.986, 16.536, 9.02], [7.91, 8.266, 9.02], [8.08, 1.842, 9.082], [5.156, 10.112, 9.082], [7.514, 3.982, 9.168], [4.59, 12.252, 9.168], [2.256, 6.555, 9.336], [8.103, 14.825, 9.336], [1.457, 2.078, 9.428], [7.304, 10.348, 9.428], [4.402, 6.202, 9.388], [10.25, 14.472, 9.388], [6.542, 5.849, 9.417], [3.618, 14.119, 9.417], [4.179, 0.147, 9.639], [10.027, 8.417, 9.639], [3.604, 2.296, 9.661], [9.452, 10.566, 9.661], [0.834, 4.162, 9.713], [6.682, 12.432, 9.713], [7.118, 7.364, 10.9], [4.194, 15.634, 10.9], [3.786, 4.893, 11.02], [9.634, 13.163, 11.02], [6.711, 3.374, 11.035], [3.787, 11.644, 11.035], [4.91, 7.481, 11.066], [10.757, 15.751, 11.066], [7.508, 1.314, 11.177], [4.584, 9.584, 11.177], [1.66, 5.449, 11.177], [7.508, 13.719, 11.177], [5.421, 0.905, 11.279], [2.497, 9.175, 11.279], [0.954, 1.244, 11.336], [6.802, 9.514, 11.336], [9.199, 7.261, 11.34], [6.275, 15.531, 11.34], [4.584, 2.961, 11.419], [10.432, 11.231, 11.419], [9.486, 4.241, 12.658], [6.56, 12.509, 12.664], [6.824, 6.212, 12.688], [3.876, 14.519, 12.667], [4.59, 6.058, 12.713], [10.421, 14.337, 12.71], [3.374, 1.914, 12.933], [9.193, 10.184, 12.935], [7.335, 4.112, 12.982], [4.389, 12.416, 12.923], [4.408, -0.014, 12.973], [1.463, 8.273, 12.956], [2.504, 6.365, 13.036], [8.331, 14.605, 13.058], [1.288, 2.201, 13.212], [7.114, 10.484, 13.224], [7.837, 2.021, 13.234], [4.908, 10.294, 13.224], [5.178, 4.029, 13.349], [2.224, 12.293, 13.321], [1.287, 5.311, 14.52], [7.071, 13.569, 14.588], [5.453, 0.996, 14.615], [2.504, 9.286, 14.576], [4.918, 6.976, 14.603], [10.753, 15.274, 14.569], [9.219, 7.329, 14.674], [6.308, 15.616, 14.685], [7.136, 6.916, 14.708], [4.197, 15.257, 14.708], [4.229, 2.817, 14.776], [10.035, 11.11, 14.77], [0.973, 0.836, 14.897], [6.794, 9.039, 14.9], [7.953, 4.801, 14.954], [4.907, 13.157, 14.807], [2.116, 3.428, 14.935], [7.891, 11.652, 14.991], [7.537, 0.854, 14.978], [4.591, 9.132, 14.945], [5.009, 4.011, 16.509], [10.918, 12.289, 16.421], [2.352, 6.023, 16.315], [8.248, 14.228, 16.335], [1.69, 8.145, 16.274], [7.56, 16.343, 16.325], [8.067, 2.301, 16.597], [5.107, 10.695, 16.529], [4.476, 6.169, 16.597], [10.287, 14.409, 16.568], [1.457, 2.23, 16.576], [7.302, 10.294, 16.604], [3.552, 1.636, 16.465], [9.43, 9.955, 16.527], [7.139, 4.162, 16.873], [4.258, 12.649, 16.745], [6.587, 6.316, 16.704], [3.506, 14.864, 16.761], [3.798, 8.239, 16.792], [6.745, -0.066, 16.834], [4.18, 2.716, 18.129], [10.062, 11.243, 18.152], [1.173, 0.986, 18.284], [6.693, 8.94, 18.194], [9.54, 7.602, 18.16], [6.894, 16.287, 18.398], [2.268, 3.614, 18.143], [7.891, 11.554, 18.249], [1.773, 5.672, 18.331], [7.436, 13.648, 18.281], [7.756, 0.933, 18.324], [4.602, 9.506, 18.213], [8.51, 4.992, 18.282], [5.811, 13.951, 17.165], [4.656, 6.33, 18.893], [10.028, 13.473, 18.806], [6.484, 3.054, 18.886], [3.999, 12.395, 18.919], [7.514, 6.977, 18.419], [4.826, 15.474, 18.31], [16.773, 19.886, 20.458], [15.898, 17.23, 20.29], [14.924, 14.61, 20.58], [14.045, 12.005, 20.427], [13.04, 9.415, 20.672], [12.097, 6.806, 20.354], [14.149, 20.665, 20.436], [13.195, 18.069, 20.386], [12.293, 15.502, 20.605], [11.389, 12.951, 20.319], [10.484, 10.263, 20.526], [9.58, 7.757, 20.363], [11.501, 21.561, 20.418], [10.642, 19.02, 20.476], [9.719, 16.373, 20.548], [17.57, 13.829, 20.467], [16.599, 11.178, 20.393], [15.637, 8.638, 20.424], [17.672, 22.471, 20.41], [18.527, 20.808, 22.302], [17.561, 18.079, 22.291], [16.715, 15.504, 22.294], [15.788, 12.856, 22.278], [14.872, 10.342, 22.294], [13.955, 7.678, 22.322], [15.885, 21.547, 22.286], [15.004, 18.913, 22.218], [14.091, 16.411, 22.298], [13.131, 13.746, 22.311], [12.182, 11.216, 22.301], [11.255, 8.437, 22.278], [13.305, 22.447, 22.233], [12.36, 19.847, 22.269], [11.441, 17.301, 22.295], [10.553, 14.618, 22.334], [9.617, 12.007, 22.292], [8.675, 9.41, 22.255], [7.747, 6.828, 22.223], [16.766, 19.86, 24.184], [15.842, 17.248, 24.184], [14.919, 14.637, 24.184], [13.996, 12.025, 24.184], [13.072, 9.414, 24.184], [12.149, 6.802, 24.184], [14.149, 20.73, 24.184], [13.226, 18.119, 24.184], [12.303, 15.507, 24.184], [11.379, 12.896, 24.184], [10.456, 10.284, 24.184], [9.533, 7.673, 24.184], [11.533, 21.601, 24.184], [10.61, 18.99, 24.184], [9.687, 16.378, 24.184], [17.535, 13.766, 24.184], [16.612, 11.155, 24.184], [15.688, 8.543, 24.184], [17.689, 22.472, 24.184], [18.535, 20.73, 26.101], [17.612, 18.119, 26.101], [16.688, 15.507, 26.101], [15.765, 12.896, 26.101], [14.842, 10.284, 26.101], [13.918, 7.673, 26.101], [15.919, 21.601, 26.101], [14.996, 18.99, 26.101], [14.072, 16.378, 26.101], [13.149, 13.766, 26.101], [12.226, 11.155, 26.101], [11.302, 8.543, 26.101], [13.303, 22.472, 26.101], [12.38, 19.86, 26.101], [11.456, 17.248, 26.101], [10.533, 14.637, 26.101], [9.61, 12.025, 26.101], [8.686, 9.414, 26.101], [7.763, 6.802, 26.101]]}, "notes_on_the_results": {"known_limit": "The size of a negative barrier is unsure. Such a value says only that this method finds no barrier, with r²SCAN+rVV10's Fermi level above even HSE06's bulk conduction edge. Electrons can then enter the ceramic and bend its bands over 1 to 3 nm, so the value depends on the depth at which it's read, which here is the middle of a thin slab. On TiO₂ and titanates, and less so on NaTaO₃ and WO₃, a negative value may come more from the line-up than from bending, as it depends on which atoms place the edge. Which atoms place the edge correctly wasn't established.", "warnings": ["The ceramic's top, from which the height is taken, is at its highest O, and 0.41 Å above the bare face's. Of the atoms in its outer 1 Å, 5 of 12 O have risen by 0.17 to 0.41 Å, 4 of 8 In have risen by 0.10 to 0.14 Å and 3 of 12 O have sunk by 0.11 to 1.23 Å. The rest have kept their heights within 0.1 Å."]}, "run_times": ["search of a film's placings with PET-MAD (236 atoms): 467 s on 16 vCPUs (AMD EPYC).", "r²SCAN+rVV10 relaxation of a slab (236 atoms): 557 s on 60 vCPUs (AMD EPYC).", "r²SCAN+rVV10 relaxation of a slab, 5 runs (76 to 160 atoms): 81 to 2,296 s each on 16 vCPUs (AMD EPYC, Intel Xeon).", "r²SCAN+rVV10 levels of a slab (236 atoms): 127 s on 60 vCPUs (AMD EPYC)."]}